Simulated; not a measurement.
{"formula": "TiSb3S8", "space_group": "R-3m", "property": "optical response and colour of a metal", "method": {"name": "r²SCAN+rVV10", "program": "dft", "known_error": "In our tests on 21 metals, its reflectance near 633 nm missed the measured one by 4 percentage points in the median, but by 19 to 28 in copper, TiN and AuAl₂, and in an earlier test by 38 in VN."}, "notes": ["The spectrum is that of independent particles, without local fields or spin–orbit coupling. The free electrons' damping isn't calculated, but taken as 0.1 eV. The transitions between bands are smeared by 0.1 eV, and their lifetimes, which would smooth peaks and dips, are left out.", "A reflectance is a flat surface's at normal incidence, and the colour is that of its mirror reflection in daylight. They and ε are means over polarisations. The film is free-standing and has that mean ε, and the sunlight is AM1.5G. The sphere is far smaller than the wavelength, and a value for a range is a mean over photon energy.", "Local fields would change ε most for light polarised perpendicular to its layers.", "The lowest plasmon is taken as the first energy at which ε₁ rises through zero with an ε₂ under 2, or under 5 if that zero is sharp. The strongest peak of energy loss can lie far higher."], "values": {"unscreened_plasma_energy_of_free_electrons_eV": 2.89, "least_unscreened_plasma_energy_over_polarisations_eV": 1.07, "polarisation_of_plasmon_and_onset": "across c", "lowest_plasmon_eV": 1.35, "interband_onset_eV": null, "width_of_clear_window_above_plasmon_eV": 0.0, "reflectance_percent": {"450 nm": 26, "550 nm": 24, "633 nm": 23, "650 nm": 24}, "permittivity_at_633_nm": {"ε1": 5.8, "ε2": 3.3}, "interband_ε2": {"0.5 eV": 24, "0.75 eV": 11, "1 eV": 7.1, "1.25 eV": 0.86, "1.5 eV": 2.3, "2 eV": 3.1, "3 eV": 4.2, "5 eV": 17}, "colour_CIELAB": {"L*": 56, "a*": 0, "b*": -4, "C*": 4}, "sunlight_absorbed_by_an_opaque_piece_percent": 66, "daylight_through_a_10_nm_film_percent": 66, "width_of_hyperbolic_range_eV": 0.36, "absorption_of_a_small_sphere_in_water_um2_per_um3": {"400 to 700 nm": 7.7, "700 to 1350 nm": 11}, "mean_interband_ε2_from_800_to_2500_nm": 7.5}, "structure": {"cell": {"a": 7.314, "c": 17.761}, "sites": [["Ti", "3a", 0, 0, 0], ["Sb", "9e", 0.5, 0, 0], ["S", "6c", 0, 0, 0.2459], ["S", "18h", 0.1576, 0.8424, 0.0801]], "relaxed_in": "r²SCAN+rVV10", "starting_structure": "a calculated one from the Alexandria database"}, "ground_state": {"method": "r²SCAN+rVV10", "program": "dft", "energy_above_hull_meV_per_atom": 61, "magnetic_order": "none"}, "notes_on_the_results": {"notes": ["The free electrons' plasma energy is 2.89 eV (3.5 across c and 1.1 along c). The plasmon is given for light polarised across c, where the crystal conducts best. With the transitions between bands, the lowest plasmon lies at 1.35 eV, where that polarisation's ε₁ rises through zero and ε₂, with the free electrons' part, is 2.0. With such a loss a zero counts only if its width is under a fifth of its energy, and this one's width is 0.15 eV, which depends on the assumed damping. By axis, the lowest plasmons are: 1.35 eV across c and none under 8 eV (a zero at 0.33 eV is too damped) along c.", "Up to 8 eV, the mean ε₂ of the transitions between bands has a local peak of 17 at 5.0 eV. For light polarised across c, the ε₂ of the transitions between bands is already over 1 at 0.3 eV, the lowest energy that is looked at, so no onset is given. It is over 1 at the plasmon, so no clear window, in which it would stay under 1, opens there.", "At 633 nm, depending on the polarisation, it reflects 21% across c and 27% along c, a contrast of 6 points.", "Between 0.5 and 5 eV, a small sphere of it in water absorbs with its most prominent peak at 1.24 eV, where its cross-section for each volume is 57 μm² per μm³ and ε is −3.6 + 1.6i for the polarisation that absorbs most. The sphere's plasmon needs ε₁ near −3.5 and a small ε₂.", "From 0.93 eV to 1.29 eV the crystal is hyperbolic: ε₁ is negative for one polarisation and positive for another, and in both larger in size than ε₂. The loss matters least at 1.16 eV, where ε is −7.6 + 1.8i across c and 7.6 + 0.78i along c. Its lower end is set by the negative ε₁, and just beyond it ε is −14 + 15i across c. Its upper end is set by the negative ε₁, and just beyond it ε is −1.5 + 1.7i across c. The next widest such range is from 0.60 to 0.90 eV.", "The remaining notes are on the crystal's structure and ground state.", "The crystal's relaxation began in space group C2/m with 12 atoms in the primitive cell, and ended within 0.03 Å of the higher symmetry of space group R-3m."]}, "run_times": {"this_property": ["r²SCAN+rVV10 single point with independent-particle optics (12 atoms, 6×6×6 k-mesh, 136 bands, k·p interpolation between the k-points): 75 s on 4 vCPUs (AMD EPYC)."]}}